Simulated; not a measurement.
{"formula": "Li3P7", "space_group": "P2_12_12_1", "property": "electronic permittivity and Born charges", "method": {"name": "HSE06 perturbation theory, with the ions held, on the structure from r²SCAN", "program": "dft", "known_error": "In our tests of HSE06 on 19 crystals without moments, the electronic permittivity was typically 2% from the measured one, and at worst 35% too low."}, "notes": ["The indices and the reflectance, at normal incidence, hold well below the gap and above the vibrations, and the polarisability is by Clausius and Mossotti's relation. A single permittivity is a mean over directions, and the single index and the reflectance follow from the mean electronic permittivity. The principal indices are listed lowest first, and the birefringence is their spread.", "Tensors have x along a and y in the plane of a and b, and a Born tensor is that of the atom at its site's listed position, with a row for each direction of the field. An element's sites are numbered in the structure's order.", "The structure's stability wasn't tested in HSE06.", "The remaining notes are on the crystal's structure and ground state.", "The gap in r²SCAN is typically 20 to 30% too narrow, by our tests."], "caution": "Some of these results are doubtful; see the notes after them.", "structure": {"cell": {"a": 7.625, "b": 9.831, "c": 10.536}, "sites": [["Li", "4a", 0.0703, 0.0255, 0.0147], ["Li", "4a", 0.0977, 0.801, 0.8093], ["Li", "4a", 0.1508, 0.6929, 0.3161], ["P", "4a", 0.0334, 0.9298, 0.2343], ["P", "4a", 0.0339, 0.9436, 0.566], ["P", "4a", 0.0945, 0.6334, 0.0048], ["P", "4a", 0.1265, 0.2816, 0.0046], ["P", "4a", 0.1366, 0.0483, 0.3882], ["P", "4a", 0.1841, 0.4287, 0.6178], ["P", "4a", 0.218, 0.3747, 0.1805]], "relaxed_in": "r²SCAN", "starting_structure": "a calculated one from the Materials Project"}, "values": {"electronic_permittivity": 5.95, "refractive_index": 2.44, "principal_refractive_indices": [2.429, 2.442, 2.447], "birefringence": 0.018, "reflectance_below_the_gap": 0.175, "electronic_polarisability_Å3_per_formula_unit": 29.3, "electronic_permittivity_tensor": [[5.9, 0, 0], [0, 5.99, 0], [0, 0, 5.96]], "born_charges_e": [{"site": "Li1", "mean": 1.24, "tensor": [[1.57, 0.04, -0.15], [0.04, 1.13, -0.08], [-0.18, -0.06, 1.02]]}, {"site": "Li2", "mean": 1.51, "tensor": [[1.57, -0.24, -0.09], [-0.26, 1.41, -0.19], [-0.05, -0.12, 1.55]]}, {"site": "Li3", "mean": 1.03, "tensor": [[0.77, -0.23, 0.2], [-0.44, 1.2, 0.33], [0.16, 0.56, 1.11]]}, {"site": "P1", "mean": -0.92, "tensor": [[-0.74, 0.06, 0.13], [0.13, -1.07, 0.06], [-0.04, 0.13, -0.93]]}, {"site": "P2", "mean": -0.2, "tensor": [[0, 0.09, -0.22], [0.21, -0.01, 0.39], [-0.22, 0.38, -0.61]]}, {"site": "P3", "mean": -0.14, "tensor": [[0, -0.21, 0.06], [-0.23, -0.34, 0.33], [0.07, 0.24, -0.09]]}, {"site": "P4", "mean": -0.94, "tensor": [[-0.83, -0.12, 0.06], [-0.03, -1.03, 0.05], [0.01, 0.09, -0.95]]}, {"site": "P5", "mean": -0.43, "tensor": [[-0.96, -0.11, 0.3], [-0.23, -0.23, 0.2], [0.31, 0.19, -0.11]]}, {"site": "P6", "mean": -1.08, "tensor": [[-1.23, -0.01, 0.14], [-0.03, -1.01, 0.14], [0.1, 0.12, -0.99]]}, {"site": "P7", "mean": -0.07, "tensor": [[-0.16, 0.41, -0.19], [0.16, -0.03, 0.28], [-0.16, 0.22, -0.02]]}]}, "ground_state": {"method": "r²SCAN", "program": "dft", "energy_above_hull_meV_per_atom": 3, "magnetic_order": "none"}, "notes_on_the_results": {"notes": ["Those differ slightly, which adds to the error of any difference between the runs, and can by itself fail a check.", "The field's first k-mesh was too coarse, so HSE06's response is from a finer one."]}, "run_times": {"this_property": ["HSE06 single point (40 atoms, 8 k-points): 39 s on 16 vCPUs (Intel Xeon).", "HSE06 DFPT permittivity and Born charges with their ground state (40 atoms, 8 k-points): 27 min on 32 vCPUs (Intel Xeon).", "r²SCAN DFPT permittivity and Born charges with their ground state (40 atoms, 8 k-points): 2.0 min on 16 vCPUs (Intel Xeon).", "r²SCAN DFPT permittivity and Born charges with their ground state (40 atoms, 24 k-points, further k-points of its own for the field's response): 64 s on 16 vCPUs (AMD EPYC).", "HSE06 DFPT permittivity and Born charges with their ground state (40 atoms, 36 k-points, further k-points of its own for the field's response): 7.3 min on 32 vCPUs (Intel Xeon).", "Together these used 19 vCPU-hours."]}}